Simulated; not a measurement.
{"formula": "Ca3RhIn3Sn2", "space_group": "P-62m", "property": "plasma frequency and Fermi velocity", "method": {"name": "r²SCAN", "program": "The DFT code and BoltzTraP2 26.3.1", "known_error": "In our tests on 28 metals, its plasma frequencies missed the measured ones by 13% in the median and were mostly too high, most of all in the magnets Fe and FeSn, at 1.7 and 2.6 times the measured."}, "notes": ["BoltzTraP2 interpolated the bands from 209 irreducible k-points. The sums over the Fermi surface are at 300 K, without spin–orbit coupling. The plasma frequency is Drude's, unscreened. All electrons are taken to have one mean free path λ, which isn't calculated. Correlations that make electrons heavier are left out."], "values": {"plasma_frequency_eV": 3.65, "rms_fermi_velocity_1e5_m_per_s": 4.6, "resistivity_times_mean_free_path_1e-16_ohm_m2": 19.5, "lowest_plasma_frequency_eV": 3.6, "highest_plasma_frequency_eV": 3.67, "resistivity_times_mean_free_path_along_best_axis_1e-16_ohm_m2": 17.8, "resistivity_times_mean_free_path_along_worst_axis_1e-16_ohm_m2": 20.5}, "structure": {"cell": {"a": 7.595, "c": 4.517}, "sites": [["Ca", "3f", 0.4003, 0, 0], ["Rh", "1a", 0, 0, 0], ["In", "3g", 0.7677, 0, 0.5], ["Sn", "2d", "1/3", "2/3", 0.5]], "relaxed_in": "r²SCAN", "starting_structure": "a calculated one from the Alexandria database"}, "ground_state": {"method": "r²SCAN", "program": "dft", "energy_above_hull_meV_per_atom": 30, "magnetic_order": "none"}, "notes_on_the_results": {"notes": ["The plasma frequency is 3.67 eV in the ab plane and 3.60 along c, with a root mean square of 3.65. On their own k-mesh, these sums have 0.60 states per eV and atom at the Fermi level.", "The resistivity times λ is 20.5 × 10⁻¹⁶ Ω m² in the ab plane and 17.8 along c, with a harmonic mean of 19.5."]}, "run_times": {"this_property": ["r²SCAN single point with band energies (9 atoms, 243 k-points, bands at 42 k-points): 26 s on 4 vCPUs (AMD EPYC).", "r²SCAN single point with band energies, 4 runs (9 atoms, 243 k-points): from 15 s (bands at 96 k-points) to 37 s (bands at 320 k-points) on 16 vCPUs (AMD EPYC), summing to 91 s.", "BoltzTraP2, band interpolation and Boltzmann transport, 3 runs (9 atoms, 5 bands): from 4 s (42 irreducible k-points) to 6 s (209 irreducible k-points) on 4 vCPUs (AMD EPYC), summing to 15 s.", "Together these used 27 vCPU-minutes."]}}